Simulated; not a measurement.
{"formula": "Ti2PdC", "space_group": "R-3m", "property": "relaxed structure and formation energy", "method": {"name": "r²SCAN", "program": "dft", "known_error": "On alloys and other crystals with few anions or none in our tests, it missed measured formation enthalpies by 0.05 eV per atom and volumes by 1.5% on average. Its competing phases and elements may have used any of our builds. Put on one zero, their energies agreed within 0.13 meV per atom in nine of ten, but about one magnetic run in fifty ended in another state."}, "notes": ["A learned potential took the relaxation's first steps, and DFT finished it. No distortion of lower symmetry was looked for, except any that an order of spins or orbitals brings, so the crystal may be unstable against one.", "The hull is built from a list of measured and predicted phases of these elements, in the same method. Most of those were relaxed by a learned potential and then loosely by DFT, which in a few left the potential's cell as it was.", "In our tests the cohesive energies of 22 transition metals missed by 0.4 eV per atom on average, and a compound carries its elements' errors in proportion.", "The states at the Fermi level are averaged over about 0.1 eV.", "Our list of phases has no other structure of this formula, so none was compared."], "structure": {"cell": {"a": 3.004, "c": 20.131}, "sites": [["Ti", "6c", 0, 0, 0.226], ["Pd", "3a", 0, 0, 0], ["C", "3b", 0, 0, 0.5]], "relaxed_in": "r²SCAN", "before_relaxation": {"source": "a calculated one from the Alexandria database", "space_group": "R-3m", "cell": {"a": 3.016, "c": 20.288}, "sites": [["Ti", "6c", 0, 0, 0.2256], ["Pd", "3a", 0, 0, 0], ["C", "3b", 0, 0, 0.5]]}}, "values": {"formation_energy_eV_per_atom": -0.768, "energy_above_hull_meV_per_atom": 40, "cohesive_energy_eV_per_atom": 6.04, "band_gap_eV": 0.0, "states_at_fermi_level_per_eV_per_atom": 0.67, "unenhanced_sommerfeld_coefficient_mJ_per_K2_per_mol_of_atoms": 1.58, "density_g_per_cm3": 6.78, "volume_Å3_per_atom": 13.11, "magnetic_order": "none", "dimensions_of_bonding": 3, "is_polar": false, "nearest_neighbours_Å": {"Ti–C": 2.11, "Ti–Pd": 2.77}, "neighbours": {"Ti": "3 C at 2.11 Å, 3 Pd at 2.77 Å and 9 Ti (3 at 2.95 and 6 at 3.00 Å)", "Pd": "6 Ti at 2.77 Å and 6 Pd at 3.00 Å [cuboctahedron]", "C": "6 Ti at 2.11 Å [CTi₆ octahedron]"}, "lowest_mixture_of_other_formulas": [{"formula": "Ti3C2", "space_group": "Fddd", "share_of_atoms": 0.417, "formation_energy_eV_per_atom": -0.903, "structure_is_from": "Alexandria"}, {"formula": "Ti3Pd5", "space_group": "P4/mmm", "share_of_atoms": 0.4, "formation_energy_eV_per_atom": -0.63, "structure_is_from": "the Materials Project"}, {"formula": "Ti6C5", "space_group": "C2/m", "share_of_atoms": 0.183, "formation_energy_eV_per_atom": -0.984, "structure_is_from": "Alexandria"}], "energy_above_that_mixture_meV_per_atom": 40}, "notes_on_the_results": {"notes": ["Through its 3 C, Ti shares edges with 3 Ti, and corners with 9 Ti (Ti–C–Ti 91 to 180°). That count leaves out Pd.", "The formation energy is relative to ω-Ti (lower in r²SCAN than its usual form), fcc Pd (ferromagnetic in r²SCAN, unlike the real metal; the moments lower that metal by about 10 meV per Pd atom) and graphite.", "No lower state came from starting with parallel or opposed spins."]}, "run_times": {"relaxation_and_ground_state": ["The learned potential PET-MAD, first guess at the structure, which DFT may not use (4 atoms): 12 s on 4 vCPUs (Intel Xeon).", "r²SCAN single point, 9 runs: from 6 s (4 atoms, 722 k-points, light settings) to 20 s (8 atoms, 361 k-points, spin-polarised, light settings) on 4 vCPUs (Intel Xeon), summing to 2.0 min.", "r²SCAN single point, 2 runs (8 atoms, 392 k-points, spin-polarised, light settings): 6 s each on 16 vCPUs (AMD EPYC).", "r²SCAN relaxation (4 atoms, 784 k-points, 6 steps): 14 s on 4 vCPUs (Intel Xeon).", "r²SCAN relaxation (4 atoms, 5,324 k-points, 5 steps): 17 s on 16 vCPUs (Intel Xeon).", "r²SCAN single point with band energies (4 atoms, 1,024 k-points, bands at 438 k-points): 23 s on 4 vCPUs (Intel Xeon).", "Together these used 19 vCPU-minutes."]}}